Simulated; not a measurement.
{"formula": "C3H14F5N", "space_group": "P-1", "property": "relaxed structure and formation energy", "method": {"name": "r²SCAN+rVV10", "program": "dft", "known_error": "On molecular and organic crystals with hydrogen in our tests, none with a Hubbard U, it put 14 formation energies 0.1 eV per atom below their measured enthalpies, and made volumes 5% too small, on average. Its competing phases and elements may have used any of our builds. Put on one zero, their energies agreed within 0.13 meV per atom in nine of ten, but about one magnetic run in fifty ended in another state."}, "notes": ["The hull is built from a list of measured and predicted phases of these elements, in the same method. Most of those were relaxed by a learned potential and then loosely by DFT, which in a few left the potential's cell as it was.", "The formation energy leaves out zero-point energy, which matters with so much hydrogen, and in our tests those of compounds rich in N–H bonds lay 0.06 to 0.19 eV per atom below their measured enthalpies.", "The cohesive energy is relative to free atoms, and not to free molecules.", "An organic compound can lie far above the hull and still keep, since its bonds change only over high barriers.", "The groups are judged by their atoms' distances, and leave out bonds to metals.", "A label such as C1 counts that element's sites, in the structure's order.", "The formation energy is relative to graphite, H₂ molecules, N₂ molecules and F₂ molecules.", "Our list of phases has no other structure of this formula, so none was compared.", "In a crystal of molecules, the gap in r²SCAN+rVV10 was typically 35 to 45% narrower than by G₀W₀ in our tests."], "caution": "Some of these results are doubtful; see the notes after them.", "structure": {"cell": {"a": 6.116, "b": 6.58, "c": 9.887, "alpha": 84.34, "beta": 71.8, "gamma": 88.29}, "sites": [["C", "2i", 0.024, 0.1064, 0.2933], ["C", "2i", 0.1159, 0.5463, 0.7481], ["C", "2i", 0.2961, 0.378, 0.1606], ["H", "2i", 0, 0.0659, 0.1947], ["H", "2i", 0.0733, 0.3865, 0.7523], ["H", "2i", 0.0959, 0.3654, 0.3707], ["H", "2i", 0.1354, 0.5812, 0.849], ["H", "2i", 0.1316, 0.9235, 0.6168], ["H", "2i", 0.1674, 0.0226, 0.314], ["H", "2i", 0.2717, 0.5855, 0.6605], ["H", "2i", 0.2448, 0.9172, 0.9687], ["H", "2i", 0.279, 0.3333, 0.0613], ["H", "2i", 0.3022, 0.7037, 0.3908], ["H", "2i", 0.3259, 0.5415, 0.1522], ["H", "2i", 0.4338, 0.2921, 0.1872], ["H", "2i", 0.4038, 0.2097, 0.5308], ["H", "2i", 0.4293, 0.1418, 0.7894], ["N", "2i", 0.0768, 0.3283, 0.2765], ["F", "2i", 0.1413, 0.6569, 0.4233], ["F", "2i", 0.1416, 0.8065, 1.0148], ["F", "2i", 0.4115, 0.0874, 0.8914], ["F", "2i", 0.3719, 0.2073, 0.441], ["F", "2i", 0.4728, 0.225, 0.6567]], "relaxed_in": "r²SCAN+rVV10", "before_relaxation": {"source": "a calculated one from the Materials Project", "space_group": "P-1", "cell": {"a": 6.685, "b": 6.909, "c": 10.155, "alpha": 83.21, "beta": 72.13, "gamma": 88.39}, "sites": [["C", "2i", 0.025, 0.116, 0.2992], ["C", "2i", 0.0898, 0.5495, 0.7577], ["C", "2i", 0.2878, 0.3693, 0.1691], ["H", "2i", 0.0138, 0.0721, 0.2015], ["H", "2i", 0.0443, 0.3963, 0.7688], ["H", "2i", 0.0908, 0.3668, 0.37], ["H", "2i", 0.1064, 0.5892, 0.8552], ["H", "2i", 0.1252, 0.9082, 0.6183], ["H", "2i", 0.1486, 0.0348, 0.3307], ["H", "2i", 0.2371, 0.5783, 0.6733], ["H", "2i", 0.2683, 0.9343, 0.9504], ["H", "2i", 0.282, 0.3218, 0.0712], ["H", "2i", 0.2977, 0.6992, 0.3925], ["H", "2i", 0.3191, 0.5262, 0.1556], ["H", "2i", 0.4075, 0.2883, 0.2052], ["H", "2i", 0.4088, 0.2174, 0.5323], ["H", "2i", 0.4135, 0.1724, 0.7776], ["N", "2i", 0.0792, 0.3283, 0.2771], ["F", "2i", 0.1474, 0.6568, 0.421], ["F", "2i", 0.2056, 0.8085, 0.9972], ["F", "2i", 0.3538, 0.131, 0.8843], ["F", "2i", 0.359, 0.2088, 0.4514], ["F", "2i", 0.4921, 0.2372, 0.647]]}}, "values": {"formation_energy_eV_per_atom": -0.877, "energy_above_hull_meV_per_atom": 66, "cohesive_energy_eV_per_atom": 3.71, "band_gap_eV": 8.29, "gap_is_direct": false, "least_direct_gap_eV": 8.37, "density_g_per_cm3": 1.41, "volume_Å3_per_atom": 8.18, "magnetic_order": "none", "covalent_groups_of_non_metals_per_formula_unit": {"C3H10N": 1, "FH": 4}, "dimensions_of_bonding": 0, "is_polar": false, "nearest_neighbours_Å": {"H–F": 0.96, "H–N": 1.03, "C–H": 1.08}, "neighbours": {"C1, C2 and C3": "3 H at 1.08 to 1.09 Å and 1 N at 1.49 Å", "H1, H2, H4, H5, H6, H7, H9, H11 and H12": "1 C at 1.08 to 1.09 Å", "H3": "1 N at 1.03 Å, facing 1 F at 2.08 Å (N–H···F 127°)", "H8": "1 F at 0.96 Å, facing 1 F at 1.51 Å (F–H···F 178°)", "H10 and H13": "1 F at 0.97 to 0.98 Å, facing 1 F at 1.39 to 1.45 Å (F–H···F 174 to 178°)", "H14": "2 F at 1.01 and 1.32 Å (173° apart)", "N": "1 H at 1.03 Å and 3 C at 1.49 Å", "F1, F2, F3 and F4": "1 H at 0.96 to 1.01 Å", "F5": "1 H at 1.32 Å"}, "lowest_mixture_of_other_formulas": [{"formula": "NH4(HF)3F", "space_group": "R3c", "share_of_atoms": 0.522, "formation_energy_eV_per_atom": -1.365, "structure_is_from": "the Materials Project"}, {"formula": "CH4", "space_group": "I-43m", "share_of_atoms": 0.326, "formation_energy_eV_per_atom": -0.258, "structure_is_from": "the Materials Project"}, {"formula": "HF", "space_group": "Cmc2_1", "share_of_atoms": 0.087, "formation_energy_eV_per_atom": -1.678, "structure_is_from": "our own calculations"}, {"formula": "C", "share_of_atoms": 0.065}], "energy_above_that_mixture_meV_per_atom": 66}, "notes_on_the_results": {"notes": ["DFT reaches this structure both by itself and after a learned potential has taken the relaxation's first steps. No distortion of lower symmetry was looked for, except any that an order of spins or orbitals brings, so the crystal may be unstable against one.", "The crystal's relaxation moved far from the starting structure.", "The strongest bonds, judged by their lengths, form separate C₃H₁₀N, HF₂ and HF groups, and the shortest contact between those is H–F at 1.39 Å. Between atoms other than H it is F–F at 2.37 Å.", "No moments survive from a start with parallel spins.", "The band gap is indirect, from the zone-boundary point k = (0, 0.5, 0.5) to Γ. The least direct gap lies at Γ. Here k is in the reciprocal axes of the conventional cell."]}, "run_times": {"relaxation_and_ground_state": ["The learned potential PET-MAD, first guess at the structure, which DFT may not use (46 atoms): 20 s on 4 vCPUs (Intel Xeon).", "r²SCAN+rVV10 single point, 2 runs (46 atoms, 24 k-points, spin-polarised): 11 to 13 s each on 16 vCPUs (Intel Xeon).", "r²SCAN+rVV10 relaxation, 5 runs (46 atoms): from 7 s (18 k-points, 2 steps) to 34 s (112 k-points, 2 steps) on 16 vCPUs (Intel Xeon), summing to 88 s.", "r²SCAN+rVV10 single point with band energies, 3 runs (46 atoms, 24 k-points): from 8 s (bands at 15 k-points) to 18 s (bands at 112 k-points) on 16 vCPUs (Intel Xeon), summing to 37 s.", "Together these used 41 vCPU-minutes."]}}